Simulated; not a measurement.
{"formula": "PaFeAsN", "space_group": "P4/nmm", "property": "plasma frequency and Fermi velocity", "method": {"name": "r²SCAN", "program": "The DFT code and BoltzTraP2 26.3.1", "known_error": "In our tests on 28 metals, its plasma frequencies missed the measured ones by 13% in the median and were mostly too high, most of all in the magnets Fe and FeSn, at 1.7 and 2.6 times the measured."}, "notes": ["BoltzTraP2 interpolated the bands from 1001 irreducible k-points. The sums over the Fermi surface are at 300 K, without spin–orbit coupling. The plasma frequency is Drude's, unscreened. All electrons are taken to have one mean free path λ, which isn't calculated. Correlations that make electrons heavier are left out.", "In reality an actinide's 5f bands are much changed by spin–orbit coupling and by correlation, which are left out, so these figures are only a rough guide wherever those bands reach the Fermi level.", "These are the figures of the magnetic order that is given, and can change much with that order.", "The remaining notes are on the crystal's structure and ground state.", "Few compounds of Pa have been made, so a missing competing phase is likelier than usual.", "DFT can miss strong correlation in the 5f bands of protactinium, so the real states at the Fermi level may be quite different.", "In square sheets of Fe in tetrahedra, r²SCAN gives moments that are too large, and often a gap. Real crystals with such sheets are mostly metals, with smaller moments or, as in FeSe and LiFeAs, no magnetic order.", "r²SCAN can give a metal moments that are too large, or that the real one lacks, and can choose the wrong order."], "caution": "Some of these results are doubtful; see the notes after them.", "values": {"plasma_frequency_eV": 1.27, "rms_fermi_velocity_1e5_m_per_s": 2.26, "resistivity_times_mean_free_path_1e-16_ohm_m2": 79.7, "lowest_plasma_frequency_eV": 0.96, "highest_plasma_frequency_eV": 1.4, "resistivity_times_mean_free_path_along_best_axis_1e-16_ohm_m2": 68.3, "resistivity_times_mean_free_path_along_worst_axis_1e-16_ohm_m2": 120, "spin_polarisation_of_current_percent": -29}, "structure": {"origin_choice": 2, "cell": {"a": 3.833, "c": 8.631}, "sites": [["Pa", "2c", 0.25, 0.25, 0.3578], ["Fe", "2a", 0.75, 0.25, 0], ["As", "2c", 0.25, 0.25, 0.8157], ["N", "2b", 0.75, 0.25, 0.5]], "relaxed_in": "r²SCAN", "starting_structure": "a calculated one from the Alexandria database"}, "ground_state": {"method": "r²SCAN", "program": "dft", "energy_above_hull_meV_per_atom": 0, "magnetic_order": "ferromagnetic", "kind_of_order_is_decided_in_this_method": false}, "notes_on_the_results": {"notes": ["The plasma frequency is 1.40 eV in the ab plane and 0.96 along c, with a root mean square of 1.27.", "The resistivity times λ is 68.3 × 10⁻¹⁶ Ω m² in the ab plane and 120 along c, with a harmonic mean of 79.7.", "The mean plasma frequency is 0.76 eV for the majority spin and 1.02 eV for the minority spin, which add in squares. In these sums the two spins have 0.02 and 0.17 states per eV and atom, with root-mean-square velocities of 4.00 and 1.92 × 10⁵ m/s. With one relaxation time, the current's spin polarisation is 29%, in favour of the minority spin.", "In this method it has few carriers, whose number rests on a slight overlap of the bands, so these figures are only rough.", "The remaining notes are on the crystal's structure and ground state.", "The magnetic order is undecided, since the lowest states are too close to rank with confidence."]}, "run_times": {"this_property": ["r²SCAN single point with band energies, 8 runs (8 atoms, 648 k-points, spin-polarised): from 11 s (bands at 72 k-points) to 33 s (bands at 500 k-points) on 16 vCPUs (Intel Xeon), summing to 2.8 min.", "BoltzTraP2, band interpolation and Boltzmann transport, 4 runs (8 atoms, 10 bands): from 3 s (72 irreducible k-points) to 9 s (1,001 irreducible k-points) on 4 vCPUs (Intel Xeon), summing to 19 s.", "Together these used 46 vCPU-minutes."]}}